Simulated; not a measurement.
{"formula": "TiSbS3", "space_group": "Pnma", "property": "infrared spectrum", "method": {"name": "r²SCAN+U+rVV10 (U = 1.4 eV on Ti), from the harmonic vibrations at Γ and the Born charges, with those charges from Berry phases, and with the electronic permittivity in HSE06", "program": "dft", "known_error": "In our tests of r²SCAN on 200 measured infrared and Raman lines of 41 crystals, half of the frequencies were within 1.6% and nine in ten within 7%, soft ones worst, but no intensity was compared with a measurement; none of those tests was on a magnet or was in r²SCAN+U+rVV10."}, "notes": ["By symmetry, the optical modes are 15A, seen in Raman spectra alone; and 14B1 + 14B2 + 14B3, seen in both Raman and infrared spectra.", "Only a few kinds of bond are examined in naming a mode's motion, so it may also stretch others.", "The lines are at their harmonic, transverse frequencies. Stability away from Γ wasn't calculated. Intensities are areas, averaged over directions and for a mole of the formula as it's written. A relative one has the largest as 100, and is null where symmetry forbids the line. Brackets give the direction of the field that is absorbed. Only the main shares of the kinetic energy are given.", "HSE06, or a U, can also open a gap in a crystal that is really a metal, and an insulator's response then doesn't apply to it.", "The remaining notes are on the crystal's structure and ground state.", "Without a U, r²SCAN+rVV10 can turn an insulating sulfide or selenide with moments into a metal, as r²SCAN did GaV₄S₈ in our tests, though most such metals had no gap in HSE06 either.", "r²SCAN+rVV10 can give a metal moments that are too large, or that the real one lacks, and can choose the wrong order."], "caution": "Some of these results are doubtful; see the notes after them.", "values": {"infrared_active_lines": 42, "strongest_line_cm-1": 258, "its_intensity_km_per_mol": 419, "total_intensity_km_per_mol": 2361, "highest_polar_longitudinal_frequency_cm-1": 387, "lines": [{"frequency_cm-1": 42, "symmetry": "B1 (∥ c)", "relative_intensity": 0, "raman_active": true, "kinetic_energy": "Sb 50%, S 33%, Ti 17%"}, {"frequency_cm-1": 44, "symmetry": "A", "relative_intensity": null, "raman_active": true, "kinetic_energy": "Sb 58%, S 29%"}, {"frequency_cm-1": 45, "symmetry": "B2 (∥ b)", "relative_intensity": 0, "raman_active": true, "kinetic_energy": "Sb 83%, S 16%"}, {"frequency_cm-1": 55, "symmetry": "B1 (∥ c)", "relative_intensity": 22, "raman_active": true, "kinetic_energy": "Sb 55%, S 28%, Ti 17%"}, {"frequency_cm-1": 57, "symmetry": "B1 (∥ c)", "relative_intensity": 15, "raman_active": true, "kinetic_energy": "Sb 66%, S 23%"}, {"frequency_cm-1": 61, "symmetry": "B2 (∥ b)", "relative_intensity": 0, "raman_active": true, "kinetic_energy": "Sb 86%"}, {"frequency_cm-1": 63, "symmetry": "A", "relative_intensity": null, "raman_active": true, "kinetic_energy": "Sb 80%, S 19%"}, {"frequency_cm-1": 70, "symmetry": "B3 (∥ a)", "relative_intensity": 0, "raman_active": true, "kinetic_energy": "Sb 79%, S 19%"}, {"frequency_cm-1": 75, "symmetry": "A", "relative_intensity": null, "raman_active": true, "kinetic_energy": "Sb 77%"}, {"frequency_cm-1": 90, "symmetry": "B3 (∥ a)", "relative_intensity": 0, "raman_active": true, "kinetic_energy": "Sb 61%, S 31%"}, {"frequency_cm-1": 92, "symmetry": "A", "relative_intensity": null, "raman_active": true, "kinetic_energy": "S 34%, Ti 34%, Sb 32%"}, {"frequency_cm-1": 93, "symmetry": "B3 (∥ a)", "relative_intensity": 7, "raman_active": true, "kinetic_energy": "Sb 43%, Ti 29%, S 29%"}, {"frequency_cm-1": 102, "symmetry": "B2 (∥ b)", "relative_intensity": 10, "raman_active": true, "kinetic_energy": "S 48%, Ti 47%"}, {"frequency_cm-1": 115, "symmetry": "B3 (∥ a)", "relative_intensity": 0, "raman_active": true, "kinetic_energy": "Ti 39%, S 39%, Sb 22%"}, {"frequency_cm-1": 118, "symmetry": "B1 (∥ c)", "relative_intensity": 0, "raman_active": true, "kinetic_energy": "Ti 56%, S 38%"}, {"frequency_cm-1": 122, "symmetry": "B2 (∥ b)", "relative_intensity": 3, "raman_active": true, "kinetic_energy": "Ti 59%, S 39%"}, {"frequency_cm-1": 127, "symmetry": "A", "relative_intensity": null, "raman_active": true, "kinetic_energy": "Ti 51%, S 47%"}, {"frequency_cm-1": 146, "symmetry": "B2 (∥ b)", "relative_intensity": 5, "raman_active": true, "kinetic_energy": "S 42%, Sb 36%, Ti 22%"}, {"frequency_cm-1": 150, "symmetry": "B1 (∥ c)", "relative_intensity": 2, "raman_active": true, "kinetic_energy": "S 41%, Sb 36%, Ti 23%"}, {"frequency_cm-1": 176, "symmetry": "A", "relative_intensity": null, "raman_active": true, "kinetic_energy": "S 54%, Ti 36%"}, {"frequency_cm-1": 185, "symmetry": "B3 (∥ a)", "relative_intensity": 22, "raman_active": true, "kinetic_energy": "Ti 49%, S 45%"}, {"frequency_cm-1": 195, "symmetry": "A", "relative_intensity": null, "raman_active": true, "kinetic_energy": "S 87%", "motion": "stretches Ti–S"}, {"frequency_cm-1": 196, "symmetry": "B3 (∥ a)", "relative_intensity": 81, "raman_active": true, "kinetic_energy": "S 84%", "motion": "stretches Ti–S"}, {"frequency_cm-1": 221, "symmetry": "B2 (∥ b)", "relative_intensity": 0, "raman_active": true, "kinetic_energy": "S 93%", "motion": "stretches Ti–S"}, {"frequency_cm-1": 222, "symmetry": "B1 (∥ c)", "relative_intensity": 0, "raman_active": true, "kinetic_energy": "S 94%", "motion": "stretches Ti–S"}, {"frequency_cm-1": 224, "symmetry": "A", "relative_intensity": null, "raman_active": true, "kinetic_energy": "S 90%", "motion": "stretches Ti–S"}, {"frequency_cm-1": 229, "symmetry": "B2 (∥ b)", "relative_intensity": 0, "raman_active": true, "kinetic_energy": "S 94%", "motion": "stretches Ti–S"}, {"frequency_cm-1": 239, "symmetry": "B3 (∥ a)", "relative_intensity": 3, "raman_active": true, "kinetic_energy": "S 94%", "motion": "stretches Ti–S"}, {"frequency_cm-1": 245, "symmetry": "B1 (∥ c)", "relative_intensity": 1, "raman_active": true, "kinetic_energy": "S 82%, Ti 18%", "motion": "stretches Ti–S"}, {"frequency_cm-1": 251, "symmetry": "B1 (∥ c)", "relative_intensity": 0, "raman_active": true, "kinetic_energy": "S 84%", "motion": "stretches Ti–S"}, {"frequency_cm-1": 253, "symmetry": "B2 (∥ b)", "relative_intensity": 6, "raman_active": true, "kinetic_energy": "S 84%, Ti 15%", "motion": "stretches Ti–S"}, {"frequency_cm-1": 257, "symmetry": "B2 (∥ b)", "relative_intensity": 45, "raman_active": true, "kinetic_energy": "S 68%, Ti 30%", "motion": "stretches Ti–S"}, {"frequency_cm-1": 258, "symmetry": "B3 (∥ a)", "relative_intensity": 100, "raman_active": true, "kinetic_energy": "S 70%, Ti 25%", "motion": "stretches Ti–S and Sb–S"}, {"frequency_cm-1": 260, "symmetry": "B1 (∥ c)", "relative_intensity": 0, "raman_active": true, "kinetic_energy": "S 75%, Ti 23%", "motion": "stretches Ti–S"}, {"frequency_cm-1": 263, "symmetry": "A", "relative_intensity": null, "raman_active": true, "kinetic_energy": "S 80%", "motion": "stretches Sb–S and Ti–S"}, {"frequency_cm-1": 264, "symmetry": "B1 (∥ c)", "relative_intensity": 0, "raman_active": true, "kinetic_energy": "S 87%", "motion": "stretches Sb–S"}, {"frequency_cm-1": 264, "symmetry": "B2 (∥ b)", "relative_intensity": 2, "raman_active": true, "kinetic_energy": "S 85%", "motion": "stretches Sb–S"}, {"frequency_cm-1": 265, "symmetry": "B3 (∥ a)", "relative_intensity": 2, "raman_active": true, "kinetic_energy": "S 72%, Ti 23%", "motion": "stretches Ti–S and Sb–S"}, {"frequency_cm-1": 265, "symmetry": "A", "relative_intensity": null, "raman_active": true, "kinetic_energy": "S 67%, Ti 29%", "motion": "stretches Ti–S"}, {"frequency_cm-1": 276, "symmetry": "B2 (∥ b)", "relative_intensity": 41, "raman_active": true, "kinetic_energy": "S 77%, Ti 17%", "motion": "stretches Ti–S and Sb–S"}, {"frequency_cm-1": 282, "symmetry": "A", "relative_intensity": null, "raman_active": true, "kinetic_energy": "S 64%, Ti 32%", "motion": "stretches Ti–S and Sb–S"}, {"frequency_cm-1": 282, "symmetry": "B1 (∥ c)", "relative_intensity": 24, "raman_active": true, "kinetic_energy": "S 86%", "motion": "stretches Sb–S"}, {"frequency_cm-1": 288, "symmetry": "B3 (∥ a)", "relative_intensity": 28, "raman_active": true, "kinetic_energy": "S 65%, Ti 34%", "motion": "stretches Ti–S"}, {"frequency_cm-1": 293, "symmetry": "A", "relative_intensity": null, "raman_active": true, "kinetic_energy": "S 69%, Ti 31%", "motion": "stretches Ti–S"}, {"frequency_cm-1": 295, "symmetry": "B3 (∥ a)", "relative_intensity": 2, "raman_active": true, "kinetic_energy": "S 88%", "motion": "stretches Sb–S"}, {"frequency_cm-1": 296, "symmetry": "B1 (∥ c)", "relative_intensity": 21, "raman_active": true, "kinetic_energy": "S 61%, Ti 37%", "motion": "stretches Ti–S"}, {"frequency_cm-1": 297, "symmetry": "B2 (∥ b)", "relative_intensity": 31, "raman_active": true, "kinetic_energy": "S 70%, Ti 29%", "motion": "stretches Ti–S"}, {"frequency_cm-1": 301, "symmetry": "A", "relative_intensity": null, "raman_active": true, "kinetic_energy": "S 83%", "motion": "stretches Ti–S and Sb–S"}, {"frequency_cm-1": 304, "symmetry": "B3 (∥ a)", "relative_intensity": 0, "raman_active": true, "kinetic_energy": "S 78%, Ti 16%", "motion": "stretches Ti–S and Sb–S"}, {"frequency_cm-1": 326, "symmetry": "A", "relative_intensity": null, "raman_active": true, "kinetic_energy": "S 86%", "motion": "stretches Sb–S"}, {"frequency_cm-1": 328, "symmetry": "B3 (∥ a)", "relative_intensity": 3, "raman_active": true, "kinetic_energy": "S 81%", "motion": "stretches Sb–S"}, {"frequency_cm-1": 329, "symmetry": "B2 (∥ b)", "relative_intensity": 7, "raman_active": true, "kinetic_energy": "S 79%, Sb 17%", "motion": "stretches Sb–S"}, {"frequency_cm-1": 335, "symmetry": "B1 (∥ c)", "relative_intensity": 1, "raman_active": true, "kinetic_energy": "S 77%, Sb 17%", "motion": "stretches Sb–S"}, {"frequency_cm-1": 338, "symmetry": "A", "relative_intensity": null, "raman_active": true, "kinetic_energy": "S 78%, Ti 18%", "motion": "stretches Ti–S"}, {"frequency_cm-1": 352, "symmetry": "B3 (∥ a)", "relative_intensity": 22, "raman_active": true, "kinetic_energy": "S 69%, Ti 28%", "motion": "stretches Ti–S"}, {"frequency_cm-1": 367, "symmetry": "B1 (∥ c)", "relative_intensity": 51, "raman_active": true, "kinetic_energy": "S 55%, Ti 45%", "motion": "stretches Ti–S"}, {"frequency_cm-1": 383, "symmetry": "B2 (∥ b)", "relative_intensity": 2, "raman_active": true, "kinetic_energy": "S 57%, Ti 41%", "motion": "stretches Ti–S"}]}, "structure": {"cell": {"a": 8.717, "b": 3.618, "c": 13.454}, "sites": [["Ti", "4c", 0.1349, 0.25, 0.0412], ["Sb", "4c", 0.0299, 0.25, 0.6545], ["S", "4c", 0.0112, 0.25, 0.8835], ["S", "4c", 0.1727, 0.25, 0.4905], ["S", "4c", 0.286, 0.25, 0.2049]], "relaxed_in": "r²SCAN+rVV10", "starting_structure": "a calculated one from the Alexandria database"}, "ground_state": {"method": "r²SCAN+rVV10", "program": "dft", "energy_above_hull_meV_per_atom": 33, "magnetic_order": "ferromagnetic", "kind_of_order_is_decided_in_this_method": false}, "notes_on_the_results": {"notes": ["In r²SCAN+rVV10 the gap is under 0.3 eV, so the crystal was relaxed again in r²SCAN+U+rVV10, with a U of 1.4 eV on Ti. These results are for that crystal, and the structure that is given is the one from which it began. The new cell is 2.5% larger, with the space group P2_12_12_1, and its gap on the k-mesh is 0.68 eV. Any axes, sites and symmetries in these results are that group's. In our tests HSE06's electronic permittivity was 5% below the measured one in MnO, and 7 to 25% below PBEsol+U's in four oxides.", "The second strongest line, at 196 cm⁻¹, is 81% as strong as the strongest, so a small error could make them change places.", "The Born charges, as means over directions and each element's atoms, are 2.65 for Ti, 3.80 for Sb and −2.15 for S. A line's dipole needn't follow from the mean Born charges, since their principal values run from 1.29 to 4.95 for Ti, from 2.75 to 4.55 for Sb and from −2.96 to −1.11 for S.", "The crystal has no gap in r²SCAN+rVV10, and a separate run found one of 0.81 eV in HSE06. That gap is from a start with the d or f orbitals filled another way, which ends 3 meV per atom below the usual start, with no atom moved. That gap is without spin–orbit coupling, which could narrow or close it. A run from such a start needn't keep the magnetic order.", "The remaining notes are on the crystal's structure and ground state.", "The magnetic order is undecided, since the lowest states are too close to rank with confidence."]}, "run_times": {"this_property": ["r²SCAN+U+rVV10 single point, 6 runs (20 atoms, spin-polarised): from 23 s to 47 s (both of those: 20 k-points) on 4 vCPUs (Intel Xeon), summing to 3.4 min.", "r²SCAN+U+rVV10 single point (20 atoms, 128 k-points, spin-polarised): 39 s on 16 vCPUs (Intel Xeon).", "r²SCAN+U+rVV10 search for the lowest filling of the orbitals, 3 runs (20 atoms, spin-polarised, light settings): from 68 s (6 k-points) to 5.6 min (8 k-points) on 4 vCPUs (Intel Xeon), summing to 12 min.", "r²SCAN+U+rVV10 relaxation, 4 runs (20 atoms, spin-polarised): from 34 s (84 k-points, 2 steps) to 67 s (48 k-points, 10 steps) on 16 vCPUs (Intel Xeon), summing to 3.0 min.", "r²SCAN+U+rVV10 single point with band energies, 2 runs (20 atoms, 84 k-points, spin-polarised): 40 s (bands at 4 k-points) and 1.9 min (bands at 88 k-points) on 16 vCPUs (Intel Xeon).", "r²SCAN+U+rVV10 finite-difference Γ-point phonons with their ground state (20 atoms, 84 k-points, spin-polarised): 29 min on 16 vCPUs (Intel Xeon).", "r²SCAN+U+rVV10 single point with Berry-phase polarisation, 31 runs (20 atoms, 150 k-points, spin-polarised): 54 s to 2.7 min each on 16 vCPUs, summing to 58 min.", "HSE06 single point (20 atoms, 20 k-points, spin-polarised): 11 min on 16 vCPUs (Intel Xeon).", "HSE06 DFPT permittivity and Born charges with their ground state (20 atoms, 20 k-points, further k-points of its own for the field's response, spin-polarised): 17 min on 32 vCPUs (Intel Xeon).", "Together these used 38 vCPU-hours."]}}